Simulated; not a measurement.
{"formula": "Sr3Ni2Al7", "space_group": "R-3m", "property": "relaxed structure and formation energy", "method": {"name": "r²SCAN", "program": "dft", "known_error": "On alloys and other crystals with few anions or none in our tests, it missed measured formation enthalpies by 0.05 eV per atom and volumes by 1.5% on average. Its competing phases and elements may have used any of our builds. Put on one zero, their energies agreed within 0.13 meV per atom in nine of ten, but about one magnetic run in fifty ended in another state."}, "notes": ["A learned potential took the relaxation's first steps, and DFT finished it. No distortion of lower symmetry was looked for, except any that an order of spins or orbitals brings, so the crystal may be unstable against one.", "The hull is built from a list of measured and predicted phases of these elements, in the same method. Most of those were relaxed by a learned potential and then loosely by DFT, which in a few left the potential's cell as it was.", "In our tests the cohesive energies of 22 transition metals missed by 0.4 eV per atom on average, and a compound carries its elements' errors in proportion.", "The states at the Fermi level are averaged over about 0.1 eV.", "A label such as Sr1 counts that element's sites, in the structure's order.", "The formation energy is relative to fcc Sr (ferromagnetic in r²SCAN, unlike the real metal; the moments lower that metal by about 8 meV per Sr atom), ferromagnetic fcc Ni and fcc Al.", "Our list of phases has no other structure of this formula, so none was compared."], "values": {"formation_energy_eV_per_atom": -0.344, "energy_above_hull_meV_per_atom": 89, "cohesive_energy_eV_per_atom": 3.66, "band_gap_eV": 0.0, "states_at_fermi_level_per_eV_per_atom": 0.52, "unenhanced_sommerfeld_coefficient_mJ_per_K2_per_mol_of_atoms": 1.24, "density_g_per_cm3": 3.87, "volume_Å3_per_atom": 20.33, "magnetic_order": "none", "dimensions_of_bonding": 3, "is_polar": false, "nearest_neighbours_Å": {"Ni–Al": 2.45, "Al–Al": 2.85, "Sr–Ni": 3.3, "Sr–Al": 3.35}, "neighbours": {"Sr1": "6 Ni at 3.30 Å, 12 Al at 3.40 Å and 2 Sr at 3.75 Å", "Sr2": "12 Al (3 at 3.35 and 9 at 3.44 Å) and 4 Sr (3 at 3.49 and 1 at 3.75 Å)", "Ni": "6 Al (3 at 2.45 and 3 at 2.50 Å), 3 Sr at 3.30 Å and 3 Ni at 3.30 Å", "Al1": "6 Al at 2.97 Å and 6 Sr at 3.35 Å [icosahedron]", "Al2": "2 Ni at 2.45 and 2.50 Å (84° apart), 5 Al (2 at 2.85, 2 at 2.87 and 1 at 2.97 Å) and 5 Sr (2 at 3.40 and 3 at 3.44 Å)"}, "lowest_mixture_of_other_formulas": [{"formula": "Ni2Al3", "space_group": "P-3m1", "share_of_atoms": 0.417, "formation_energy_eV_per_atom": -0.64, "structure_is_from": "the Materials Project"}, {"formula": "Sr4Al5", "space_group": "P6_3/mmc", "share_of_atoms": 0.3, "formation_energy_eV_per_atom": -0.282, "structure_is_by_analogy": true}, {"formula": "Sr7Al10", "space_group": "R-3m", "share_of_atoms": 0.283, "formation_energy_eV_per_atom": -0.29, "structure_is_by_analogy": true}], "energy_above_that_mixture_meV_per_atom": 89}, "structure": {"cell": {"a": 5.721, "c": 25.821}, "sites": [["Sr", "3a", 0, 0, 0], ["Sr", "6c", 0, 0, 0.1451], ["Ni", "6c", 0, 0, 0.3347], ["Al", "3b", 0, 0, 0.5], ["Al", "18h", 0.1663, 0.8337, 0.262]], "relaxed_in": "r²SCAN", "before_relaxation": {"source": "a calculated one from the Alexandria database", "space_group": "R-3m", "cell": {"a": 5.751, "c": 25.928}, "sites": [["Sr", "3a", 0, 0, 0], ["Sr", "6c", 0, 0, 0.1445], ["Ni", "6c", 0, 0, 0.3346], ["Al", "3b", 0, 0, 0.5], ["Al", "18h", 0.1663, 0.8337, 0.2616]]}}, "notes_on_the_results": {"notes": ["No lower state came from starting with parallel or opposed spins."]}, "run_times": {"relaxation_and_ground_state": ["The learned potential PET-OMat, first guess at the structure, which DFT may not use (12 atoms): 11 s on 4 vCPUs (AMD EPYC).", "r²SCAN single point, 8 runs (12 atoms): from 9 s to 21 s (both of those: 196 k-points, spin-polarised, light settings) on 4 vCPUs (AMD EPYC), summing to 1.9 min.", "r²SCAN single point, 3 runs (24 atoms, spin-polarised, light settings): from 11 s (98 k-points) to 19 s (100 k-points) on 16 vCPUs (AMD EPYC), summing to 44 s.", "r²SCAN relaxation, 2 runs (12 atoms): 7 s (196 k-points, 5 steps) and 13 s (392 k-points, 4 steps) on 16 vCPUs (AMD EPYC).", "r²SCAN single point with band energies (12 atoms, 196 k-points, bands at 98 k-points): 8 s on 16 vCPUs (AMD EPYC).", "Together these used 28 vCPU-minutes."]}}